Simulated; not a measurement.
{"formula": "BaMg2PdGa", "space_group": "P4/mmm", "property": "Bader charges", "method": {"name": "r²SCAN, with Bader's analysis of the density", "program": "our DFT code", "known_error": "In our tests on over 100 crystals, our DFT code's and VASP's mean charges of an element differed by 0.01 e in the median, and by about 0.3 e at most, in perchlorates, where our DFT code's match a calculation with all the electrons."}, "notes": ["A Bader charge is not an oxidation state: in a salt it's usually smaller, and in an alloy it also counts how the atoms share the space.", "Our own script averages the atoms' charges, and gives any maximum of the density on a bond between two like atoms of a non-metal or metalloid to those atoms.", "The remaining notes are on the crystal's structure and ground state.", "r²SCAN can give a metal moments that are too large, or that the real one lacks, and can choose the wrong order."], "caution": "Some of these results are doubtful; see the notes after them.", "structure": {"cell": {"a": 5.104, "c": 4.916}, "sites": [["Ba", "1a", 0, 0, 0], ["Mg", "2e", 0, 0.5, 0.5], ["Pd", "1d", 0.5, 0.5, 0.5], ["Ga", "1c", 0.5, 0.5, 0]], "relaxed_in": "r²SCAN", "starting_structure": "a calculated one from the Alexandria database"}, "values": {"mean_charges_e": null}, "ground_state": {"method": "r²SCAN", "program": "our DFT code", "energy_above_hull_meV_per_atom": 99, "magnetic_order": "ferromagnetic"}, "notes_on_the_results": {"notes": ["A run for this analysis departs from the ground state's: a moment differs by 0.87 μB. So one of the two isn't converged, or they are in different states. For that reason its figures, which follow, don't count as the crystal's values.", "Bader charges, in e, as each element's mean: Ba +0.95, Mg +1.20, Pd −3.00 and Ga −0.35.", "The atoms' regions have mean volumes, in Å³, of: Ba 31.8, Mg 11.8, Pd 44.8 and Ga 27.8."]}, "run_times": {"this_property": ["Our DFT code, r²SCAN single point with Bader charges, 2 runs (5 atoms, 686 k-points, spin-polarised): 71 to 73 s each on 4 vCPUs (AMD EPYC)."]}}